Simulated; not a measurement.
{"formula": "Nd3Ni13B2", "space_group": "P6/mmm", "property": "the elastic constants, and the bulk, shear and Young's moduli, in a hybrid", "method": {"name": "small strains in a hybrid, starting from the crystal as relaxed in B3LYP", "program": "dft", "run_in": "B3LYP", "in_general": "The crystal is strained slightly along each independent direction, in the hybrid that relaxed it and its own magnetic order. Each cell's atoms are relaxed on a coarse k-mesh, and r²SCAN's change of stress on a fine one corrects for that, except in a magnetic or correlated insulator, or where a strain nearly closes r²SCAN's gap. The moduli are Hill's means at 0 K. The DFT code relaxes the crystal and each strained cell's atoms, and gives the stresses. Our own scripts combine them and fit the constants.", "caveats": ["Those differ slightly, which adds to the error of any difference between the runs, and can by itself fail a check.", "Our PAW files hold the 4f electrons of Nd in the core, as those of a trivalent ion, so its 4f moments and levels are left out unless a method treats that shell by name."]}, "caution": "Some of these results are doubtful; see the notes after them.", "structure": {"cell": {"a": 5.06, "c": 11.142}, "sites": [["Nd", "1a", 0, 0, 0], ["Nd", "2e", 0, 0, 0.3281], ["Ni", "3g", 0.5, 0, 0.5], ["Ni", "4h", "1/3", "2/3", 0.3155], ["Ni", "6i", 0.5, 0, 0.128], ["B", "2c", "1/3", "2/3", 0]], "relaxed_in": "B3LYP", "starting_structure": "a measured one from the Crystallography Open Database"}, "values": {"bulk_modulus_in_GPa": 127, "shear_modulus_in_GPa": 57, "Young's_modulus_in_GPa": 149}, "notes_on_the_results": {"notes": ["The DFT code strained the relaxed crystal in B3LYP. Its largest moment is 0.71 μB. Its stresses are corrected for a coarse k-mesh by runs of r²SCAN. r²SCAN has next to no gap there, so a second coarse mesh checks that correction. With unscreened exchange a metal's shear constants may be further off. HSE06 is poor for d metals. In a magnetic alloy or element, B3LYP has several states of the d orbitals, and one of lower symmetry may lie below this one. In our tests in HSE06 one did in four of eight such metals, by 0.04 to 0.21 eV per atom.", "Elastic constants in GPa (atoms relaxed under strains of about 2%, x along a and y in the plane of a and b): C₁₁ = 216, C₁₂ = 102, C₁₃ = 70.7, C₃₃ = 223, C₄₄ = 48.3.", "A polycrystal, by Hill's mean: bulk modulus 127 GPa, shear modulus 57.2 GPa, Young's modulus 149 GPa, Poisson's ratio 0.30.", "With 50 k-points on the coarse mesh in place of 32, the bulk and shear moduli are 128 and 56.4 GPa, and single strains' stiffnesses move by up to 3%.", "Held at B3LYP's lattice and not its own, and with its atoms relaxed, r²SCAN gives a bulk modulus of 121 GPa and a shear modulus of 60.5 GPa."], "on_the_method": {"caveats": ["The DFT code strained the relaxed crystal in B3LYP. Its largest moment is 0.71 μB. Its stresses are corrected for a coarse k-mesh by runs of r²SCAN.", "With 50 k-points on the coarse mesh in place of 32, the bulk and shear moduli are 128 and 56.4 GPa, and single strains' stiffnesses move by up to 3%.", "r²SCAN has next to no gap there, so a second coarse mesh checks that correction. With unscreened exchange a metal's shear constants may be further off. HSE06 is poor for d metals. In a magnetic alloy or element, B3LYP has several states of the d orbitals, and one of lower symmetry may lie below this one. In our tests in HSE06 one did in four of eight such metals, by 0.04 to 0.21 eV per atom."]}}, "run_times": {"this_calculation": ["r²SCAN relaxation in a fixed cell for the elastic constants, 8 runs (18 atoms, 864 k-points, spin-polarised): from 3.0 min (5 steps) to 30 min (6 steps) on 16 vCPUs, summing to 88 min.", "B3LYP relaxation in a fixed cell for the elastic constants, 5 runs (18 atoms, 32 k-points, spin-polarised): from 8.6 min (5 steps) to 30 min (6 steps) on 16 vCPUs, summing to 83 min.", "r²SCAN single point for the elastic constants, 17 runs (18 atoms, spin-polarised): from 20 s to 41 s (both of those: 32 k-points) on 4 vCPUs (Intel Xeon), summing to 8.2 min.", "r²SCAN single point for the elastic constants, 8 runs (18 atoms, 864 k-points, spin-polarised): 66 s to 6.8 min each on 16 vCPUs, summing to 19 min.", "B3LYP single point for the elastic constants, 4 runs (18 atoms, 50 k-points, spin-polarised): 96 s to 5.9 min each on 32 vCPUs (AMD EPYC), summing to 16 min.", "Together these used 60 vCPU-hours."]}}